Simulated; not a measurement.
{"formula": "Sr2NiRh4As3", "space_group": "P-4m2", "property": "orbital make-up of the electronic states", "method": {"name": "r²SCAN, with Löwdin's projections of the states", "program": "our DFT code", "known_error": "In our tests on 61 crystals, our DFT code and VASP agreed within 0.05 eV on a centre and 1 point on a share nine times in ten, but another choice of orbitals often changes a share by 10 to 60% of itself, and typically moves a centre by 0.1 eV, or by 0.3 for an early metal's d and 0.7 for a metal's p."}, "notes": ["Our DFT code projects the states on free atoms' orbitals, made orthogonal by Löwdin's method, and our own script averages over energy, so counts and shares are approximate.", "A shell's centre is the mean energy of the middle 80% of its filled states, over all its element's atoms, and its marks are the means around their 10% and 90% points. Its count includes its share of the bonds, so a formally empty shell has one too.", "Energies are from the Fermi level, and states are counted down to −12 eV, or −17 for As 4s and As 4p. A shell may have gaps between its marks, so its centre is a mean and needn't be a level. Weight in a distant band can pull a mark far out, and the centre too.", "Densities of states are of both spins, and are converged to about 5%, except beside narrow peaks and in dips. Those at the Fermi level are averaged over about 0.1 eV, so beside a steep edge they take in its tail.", "The rest of the states lies in shells that aren't named, such as most elements' outer s, or in no orbital, as between the atoms. Most metals' empty p shells aren't projected on, so their neighbours' counts and shares take in part of that weight.", "The empty d shell of Sr is projected on for the shares, and not for the counts.", "The d shell of Sr is wide enough to take in part of the neighbours' states, so its weight at the Fermi level can be too high.", "The remaining notes are on the crystal's structure and ground state.", "r²SCAN can give a metal moments that are too large, or that the real one lacks, and can choose the wrong order."], "caution": "The crystal's structure or ground state is in some doubt; see the notes after the results.", "values": {"filled_shells": {"Ni 3d": {"electrons_per_atom": 8.8, "centre_eV": -1.88, "lower_mark_eV": -3.5, "upper_mark_eV": -0.6}, "Rh 4d": {"electrons_per_atom": 8.5, "centre_eV": -2.8, "lower_mark_eV": -5.0, "upper_mark_eV": -1.0}, "As 4s": {"electrons_per_atom": 1.6, "centre_eV": -11.94, "lower_mark_eV": -12.3, "upper_mark_eV": -7.6}, "As 4p": {"electrons_per_atom": 3.7, "centre_eV": -4.23, "lower_mark_eV": -5.7, "upper_mark_eV": -0.9}}, "states_at_the_fermi_level_per_eV_per_atom": 0.55, "mean_states_per_eV_per_atom_in_ranges_from_the_fermi_level": {"−1.5 to 0 eV": 0.83, "−0.3 to 0 eV": 0.64, "0 to 0.3 eV": 0.64, "0 to 1.5 eV": 0.52}, "shares_at_the_fermi_level_percent": {"Rh 4d": 41, "As 4p": 25, "Ni 3d": 14, "Sr 4d": 13, "As 4s": 2, "the rest": 6}, "states_at_the_fermi_level_per_eV_per_atom_of_its_element": {"Sr 4d": 0.35, "Ni 3d": 0.76, "Rh 4d": 0.56, "As 4s": 0.028, "As 4p": 0.45}}, "structure": {"cell": {"a": 4.246, "c": 10.057}, "sites": [["Sr", "2g", 0, 0.5, 0.2424], ["Ni", "1a", 0, 0, 0], ["Rh", "1c", 0.5, 0.5, 0.5], ["Rh", "1d", 0, 0, 0.5], ["Rh", "2g", 0, 0.5, 0.8789], ["As", "1b", 0.5, 0.5, 0], ["As", "2g", 0, 0.5, 0.6352]], "relaxed_in": "r²SCAN", "starting_structure": "a calculated one from the Alexandria database"}, "ground_state": {"method": "r²SCAN", "program": "our DFT code", "energy_above_hull_meV_per_atom": 41, "magnetic_order": "ferromagnetic", "kind_of_order_is_decided_in_this_method": false}, "notes_on_the_results": {"notes": ["Within 1.5 eV of the Fermi level the density of states, per eV and atom and averaged over about 0.1 eV, is highest (1.13) at −0.90 eV. Within 1.5 eV of the Fermi level it is lowest (0.29) at the upper end of that range.", "The remaining notes are on the crystal's structure and ground state.", "The magnetic order is undecided, since the lowest states are too close to rank with confidence."]}, "run_times": {"this_property": ["Our DFT code, r²SCAN single point with density of states, 2 runs (10 atoms, 324 k-points, 1,792-point k-mesh for the density of states, spin-polarised): 80 to 81 s each on 16 vCPUs (AMD EPYC).", "Of these, the runs added for the analysis of the shells (methods run: r²SCAN) used 21 vCPU-minutes.", "Of these, the runs added for the analysis of the Fermi level (methods run: r²SCAN) used 22 vCPU-minutes.", "A calculation may also rest on runs that weren't added for it."]}}